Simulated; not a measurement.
{"formula": "HfZrRhCu", "space_group": "Amm2", "property": "electric field gradients and quadrupole couplings", "method": {"name": "r²SCAN", "program": "dft", "known_error": "In our tests on 74 crystals, 83 quadrupole couplings of various elements lay typically 10% from the measured ones, and within 25% four times in five, though small ones can be far off."}, "notes": ["The gradients are for atoms at rest. Vzz is the tensor's principal value of largest size. A coupling is the size of eQVzz/h, for the isotope's tabulated quadrupole moment Q (Stone, IAEA, INDC(NDS)-0833, 2021).", "Spin–orbit coupling is left out, which can move the gradients at and beside Hf. In our tests it moved some heavy elements' by next to nothing, and Bi's in Bi₂Se₃ by over half."], "caution": "Some of these results are doubtful; see the notes after them.", "values": {"sites": {"Hf": {"Vzz_1e21_V_per_m2": -7.14, "asymmetry": 0.29, "isotope": "177Hf", "quadrupole_coupling_size_MHz": 581, "highest_NQR_line_MHz": 124}, "Zr": {"Vzz_1e21_V_per_m2": -5.18, "asymmetry": 0.06, "isotope": "91Zr", "quadrupole_coupling_size_MHz": 22.1, "highest_NQR_line_MHz": 6.61}, "Rh": {"Vzz_1e21_V_per_m2": 6.28, "asymmetry": 0.27}, "Cu": {"Vzz_1e21_V_per_m2": 4.5, "asymmetry": 0.17, "Vzz_axis": "along b", "isotope": "63Cu", "quadrupole_coupling_size_MHz": 23.9, "highest_NQR_line_MHz": 12.0}}}, "structure": {"cell": {"a": 4.255, "b": 3.262, "c": 10.146}, "sites": [["Hf", "2a", 0, 0, 0], ["Zr", "2b", 0.5, 0, 0.2865], ["Rh", "2b", 0.5, 0, 0.5547], ["Cu", "2a", 0, 0, 0.7255]], "relaxed_in": "r²SCAN", "starting_structure": "a calculated one from the Alexandria database"}, "ground_state": {"method": "r²SCAN", "program": "dft", "energy_above_hull_meV_per_atom": 34, "magnetic_order": "none"}, "notes_on_the_results": {"notes": ["By Löwdin's projections, Cu's d orbitals hold 9.62 electrons, and dxy + dx²−y² − (dxz + dyz)/2 − dz² is −0.03, with z along the axis of Vzz. These counts move charge from anions to cations, so they compare only between sites with like neighbours, and to about 0.03 electron. A positive imbalance makes Vzz more positive, but uneven p orbitals, which aren't counted, often outweigh it.", "At Hf, Zr and Rh, a coarser mesh of k-points may change the gradient by up to a quarter, or by 0.04 × 10²¹ V/m² where it is small."]}, "run_times": {"this_property": ["r²SCAN single point with electric field gradients, 2 runs (4 atoms): 25 s (5,616 k-points) and 58 s (14,592 k-points) on 16 vCPUs (AMD EPYC).", "r²SCAN single point (4 atoms, 3,000 k-points): 73 s on 4 vCPUs (AMD EPYC).", "Together these used 27 vCPU-minutes."]}}